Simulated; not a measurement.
{"material": "amorphous Hf₅₆Zr₃₂Al₁₂ oxynitride with 11% N", "nominal_atomic_percent": {"Al": 4.23, "Hf": 19.73, "N": 7.13, "O": 57.65, "Zr": 11.27}, "how_its_cells_were_made": "The learned potential PET-MAD-S 1.6 cooled 6 melts of about 102 atoms (starting temperature 4300 to 4500 K) at 94 to 98 K/ps, with its pressure corrected to DFT's, to 45% of their starting temperature, and then to 300 K in a few ps. VASP, in r²SCAN+rVV10 without spin, then relaxed each glass's atoms and volume at 0 K. Springs kept the hot anions from pairing. So fast a quench leaves more disorder than a real glass has, and the composition may really crystallise or unmix.", "cell": "Number 3 of 6. One cell's values scatter about the glass's.", "atoms_in_the_cell": {"Al": 4, "Hf": 19, "N": 6, "O": 57, "Zr": 11}, "structure": {"method": "A learned potential's quench, last relaxed in r²SCAN+rVV10 by our DFT code.", "cubic_cell_side_angstrom": 10.602, "positions_angstrom": {"Al": [[7.26, 8.01, 0.43], [4.92, 9.59, 0.5], [1.0, 7.37, 9.99], [3.64, 7.39, 4.1]], "Hf": [[1.09, 5.95, 2.14], [10.44, 10.58, 9.17], [8.33, 10.59, 6.72], [1.77, 9.45, 1.72], [5.15, 1.65, 8.67], [4.1, 6.65, 0.78], [9.44, 8.18, 2.48], [0.77, 1.83, 6.5], [6.64, 8.31, 8.08], [8.15, 2.93, 8.23], [4.33, 4.54, 3.65], [7.07, 5.62, 5.68], [0.99, 4.23, 8.68], [8.88, 5.56, 10.19], [10.07, 4.61, 4.87], [7.25, 5.02, 2.48], [9.98, 7.32, 7.43], [1.23, 9.43, 5.08], [2.75, 1.82, 0.48]], "N": [[3.59, 6.11, 5.47], [0.49, 7.89, 1.17], [3.42, 3.02, 2.32], [4.03, 0.35, 9.98], [10.55, 6.07, 9.03], [8.26, 4.18, 4.04]], "O": [[8.4, 1.5, 1.99], [5.46, 4.15, 5.53], [1.94, 0.81, 5.0], [2.24, 2.85, 7.55], [8.49, 8.54, 7.04], [10.47, 8.63, 9.03], [10.5, 2.43, 4.72], [10.18, 6.57, 3.49], [8.44, 9.24, 0.93], [7.86, 4.03, 0.81], [8.51, 9.5, 3.61], [5.37, 5.07, 1.44], [1.06, 4.43, 3.54], [3.1, 3.39, 4.93], [6.85, 1.61, 7.19], [6.49, 9.73, 6.57], [4.12, 0.66, 7.3], [2.32, 8.03, 8.96], [6.3, 6.66, 7.08], [5.26, 1.13, 4.59], [10.19, 10.41, 5.75], [6.1, 5.97, 3.87], [1.33, 0.29, 7.84], [10.31, 4.91, 1.12], [4.85, 6.0, 9.67], [4.57, 8.56, 7.83], [0.47, 1.88, 2.15], [5.99, 3.2, 3.15], [2.14, 6.11, 0.33], [3.34, 6.17, 2.74], [3.02, 0.54, 2.24], [0.95, 7.71, 6.32], [8.13, 6.7, 1.48], [8.08, 1.11, 4.98], [8.34, 10.36, 8.81], [9.66, 1.54, 7.63], [4.79, 8.68, 4.29], [9.08, 6.09, 6.01], [7.83, 3.85, 6.5], [5.87, 0.25, 1.43], [3.41, 8.65, 0.87], [9.53, 1.22, 10.43], [2.89, 9.21, 6.21], [2.53, 5.42, 7.94], [5.67, 7.95, 1.16], [1.41, 10.58, 10.59], [6.31, 9.4, 9.92], [5.02, 3.57, 8.11], [0.3, 9.85, 3.13], [6.89, 2.09, 9.73], [2.2, 8.35, 3.6], [7.8, 7.23, 9.53], [0.11, 3.93, 6.8], [7.44, 4.71, 8.98], [4.36, 2.82, 10.37], [9.66, 3.65, 9.47], [1.33, 2.96, 10.29]], "Zr": [[5.75, 4.31, 10.1], [3.01, 9.94, 8.55], [4.76, 10.03, 5.68], [6.86, 2.65, 5.09], [3.02, 7.25, 7.11], [7.66, 0.38, 0.21], [9.42, 0.69, 3.53], [1.86, 2.39, 3.57], [4.92, 1.5, 2.67], [3.65, 4.2, 6.71], [9.81, 2.87, 0.92]]}}, "density": {"method": "The volume that VASP's r²SCAN+rVV10 gave after the learned potential's quench.", "known_error": "It was 4% from the measured density (root mean square) in 45 oxide glasses and dense films.", "g_per_cm3": 7.66}, "thermal_conductivity": {"method": "Calculated by the harmonic theory of Allen and Feldman, in r²SCAN+rVV10 without spin, by our plane-wave PAW DFT code. That relaxed the cell's atoms again at its volume, to 0.003 eV/Å, and found its force constants by perturbation theory, at 500 eV and Γ. They were interpolated to 4×4×4 wavevectors, with the long-ranged forces of the Born charges. A mode's diffusivity sums its couplings to the others by the heat flux, and we gave that sum's delta function a Gaussian's standard deviation of 1.2 meV, which is four spacings of the lower half of the modes. The modes have Bose–Einstein statistics, and the structure is frozen at every temperature. Anharmonicity, the long free paths of sound waves, any electrons' heat and a film's interfaces are left out.", "known_error": "It usually reads low, and it failed its check on films. For about 55 bulk oxide glasses at room temperature, it gave a median 0.8 of the measured value, and 0.65 to 1.1 for eight in ten. About a quarter of those were measured as diffusivities, which we multiplied by our own heat capacities. For 19 oxide and nitride films the median was 0.8 too, but that range was 0.5 to 1.6, and it predicted the changes between one laboratory's films no better than assuming none. In–Zn and In–Ga–Zn oxides read 0.45 to 0.75, and no oxide of Hf or Zr could be checked. Other temperatures are nearly unchecked, and the cold values can be much lower still, as Si₃N₄'s was at 100 K.", "at_300_k_w_per_m_k": 0.853, "along_x_y_and_z_at_300_k_w_per_m_k": [0.89, 0.811, 0.859], "by_temperature_w_per_m_k": {"100 K": 0.403, "150 K": 0.566, "200 K": 0.692, "250 K": 0.786, "300 K": 0.853, "400 K": 0.939, "500 K": 0.987, "600 K": 1.02}}, "dielectric_response": {"method": "Perturbation theory in r²SCAN+rVV10 by our DFT code, on a shifted 2×2×2 mesh, with the ions' part from the harmonic modes at Γ. One soft mode can dominate that part in a cell.", "known_error": "These weren't themselves checked against measurements. In 356 oxide cells both constants were a median 2% above those of a method in VASP, whose static constant erred by about 25% against measured oxides. That one was 1.6 to 1.8 times too high for five of nine films with much La or Zr, and only 0.4 to 0.6 of the four highest measured constants, those of Nb₂O₅, SrTa₂O₆, LaLuO₃ and a bismuth borate.", "electronic_dielectric_constant": 4.63, "static_dielectric_constant": 19.6, "mean_born_charges_e": {"Al": 3.05, "Hf": 4.9, "N": -2.98, "O": -2.51, "Zr": 5.06}}, "run_times": ["r²SCAN+rVV10 relaxation, perturbation theory with a field and Allen–Feldman sums in our DFT code (97 atoms): 638 s on 16 vCPUs (AMD EPYC)."]}